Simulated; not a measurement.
{"formula": "Na3Fe(PO4)2", "space_group": "C2/c", "property": "lattice thermal conductivity", "of": {"temperature_K": 600}, "method": {"name": "the phonons' Boltzmann equation with three-phonon, four-phonon and isotope scattering but none by spins, and wave-like tunnelling between branches, on forces from r²SCAN+U", "program": "The DFT code, phono3py 4.13 and FourPhonon 1.3, with our own scripts for the force constants", "known_error": "In our tests near 300 K, some in PBEsol, crystals that were too anharmonic for this method or had imaginary modes came out at 0.3 to 4 times the measured value."}, "notes": ["The crystal is taken as perfectly ordered, and any mixing of its elements on one kind of site, as in a solid solution, would usually lower the conductivity, and greatly if their masses differ widely.", "The forces are those of the antiferromagnetic state that was calculated, at 0 K. Heat that the spins carry is left out, and so is their scattering of phonons. That scattering would lower the lattice's part, above all where the spins are disordered. In our test at 300 K, MnF₂, MnO and MnTe, and NiO and Fe₂O₃ with a U, came out at 0.7 to 1.4 times their measured conductivities, but Cr₂O₃ at 3.4 times.", "An element's sites are numbered in the order in which the structure lists them.", "Wavevectors q are in the reciprocal axes of the conventional cell.", "The remaining notes are on the crystal's structure and ground state.", "In our tests on oxides, the gap in r²SCAN with a U missed measured ones by 0.5 eV on average, and was about as often too wide as too narrow.", "r²SCAN+U can choose the wrong magnetic order, or give one to a crystal that really has none."], "caution": "Some of these results are doubtful; see the notes after them.", "structure": {"cell": {"a": 9.087, "b": 5.032, "c": 13.806, "beta": 91.54}, "sites": [["Na", "4e", 0, 0.0514, 0.25], ["Na", "8f", 0.1694, 0.4554, 0.633], ["Fe", "4a", 0, 0, 0], ["P", "8f", 0.1692, 0.4782, 0.8865], ["O", "8f", 0.0759, 0.2185, 0.8839], ["O", "8f", 0.1105, 0.3298, 0.4634], ["O", "8f", 0.1669, 0.3851, 0.2888], ["O", "8f", 0.1698, 0.1029, 0.0858]], "relaxed_in": "r²SCAN+U (U = 2.5 eV on Fe)", "starting_structure": "a calculated one from the Materials Project"}, "values": {"conductivity_W_per_m_K": null}, "ground_state": {"method": "r²SCAN+U", "program": "dft", "energy_above_hull_meV_per_atom": 0, "magnetic_order": "antiferromagnetic"}, "notes_on_the_results": {"notes": ["The conductivity isn't settled, since at 600 K the calculated widths of its phonons are on average 9.5% of their frequencies, and we trust this perturbation theory only up to 8%. Without four-phonon scattering, whose calculated rates are unsure once they are so high, the mean width would be 5.5%. The fitted force constants give no imaginary phonon.", "The solution itself came to 1.37 W/(m K), as a mean over directions. That and the figures below may be far off, and count as no values. In our tests, crystals that were too anharmonic mostly came out at 0.4 to 0.9 times their measured conductivities, but CuI at 4 times. The force constants were fitted to the forces in 36 randomly displaced supercells, with Born charges found by perturbation theory with PBEsol+U, on the crystal as relaxed in that, with a U of 3.5 eV on Fe.", "By direction, the solution came to 1.47 W/(m K) along a, 1.45 along b and 1.20 along c, and its principal values are 1.14, 1.45 and 1.52. The lowest lies 22° from c.", "The heat capacity is 3.26 MJ/(m³ K). In displacements as large as classical thermal motion's, the cubic forces are 20% of the harmonic ones. The strongest bonds set that figure, which says little of a loosely held atom. Over all the modes, most of which carry little heat, the phonons' widths are on average 9.5% of their frequencies, and would be 5.5% without four-phonon scattering. Four-phonon collisions make 38% of the scattering of those that carry the heat.", "Half of the heat is carried by phonons below 79 cm⁻¹, and nine tenths below 571, in a spectrum that reaches 1170 and whose widest gap runs from 620 to 938. Half is carried by free paths of over 1.5 nm, in modes that hold 1.2% of the heat capacity. Half is carried by phonons that are faster than 2.9 km/s, and half by those that live longer than 0.54 ps. These medians follow whichever modes still carry the heat, so more scattering can raise them.", "By frequency, in steps of 200 cm⁻¹ from zero, the shares of the heat are 74, 13, 3, 0, 2 and 7%. By branch, counted from the lowest at each wavevector, the first 6 carry 14, 20, 9, 9, 5 and 2%, and the other 78 together 40%.", "These are the 8 modes with the largest shares of the heat on this mesh of 210 wavevectors, each with its number of equivalent wavevectors, its frequency, speed and lifetime, and their joint share: branch 2 at q = (0, 1/7, 0), ×2, 39 cm⁻¹, 4.0 km/s, 5.4 ps, 4.4%; branch 2 at q = (0, 0, 1/3), ×2, 30 cm⁻¹, 3.6 km/s, 6.5 ps, 3.8%; branch 3 at q = (1/5, 0, 0), ×2, 53 cm⁻¹, 6.9 km/s, 2.2 ps, 3.8%; branch 4 at q = (0, 0, 1/3), ×2, 49 cm⁻¹, 5.6 km/s, 1.9 ps, 2.7%; branch 2 at q = (1/5, 1/7, 0), ×4, 47 cm⁻¹, 3.8 km/s, 2.4 ps, 2.6%; branch 1 at q = (0, 0, 1/3), ×2, 25 cm⁻¹, 3.6 km/s, 4.5 ps, 2.6%; branch 1 at q = (1/5, 0, 0), ×2, 22 cm⁻¹, 3.0 km/s, 6.2 ps, 2.0%; branch 5 at q = (0, 1/7, 1/3), ×4, 79 cm⁻¹, 4.9 km/s, 0.95 ps, 1.8%. The modes nearest Γ also stand for the longer waves that the mesh misses, so their shares, and those of the lowest frequencies, depend on the mesh. The four-phonon rates are sampled at random, so the lifetime and share of a mode that is scattered mostly that way can be far off.", "It would be 31% higher without four-phonon scattering, the same with one isotope of each element, and the same by relaxation times. Tunnelling between modes gives 61% of it, or 0.83 W/(m K), which is left out of the shares of the heat above. Our own correction for the longest sound waves, which phono3py's mesh samples poorly, gives 6% of the conductivity. In grains of 100 nm, whose walls scatter every phonon, it is 1.34 W/(m K), or 98% as much. That includes 0.83 W/(m K) of tunnelling, which was calculated again with the walls' scattering added to the modes' widths. Of the heat in those grains, tunnelling aside, half is carried below 84 cm⁻¹ and nine tenths below 599, and the lowest three branches carry 41%. With tunnelling, the conductivity within such a grain is 1.43 W/(m K) along a, 1.42 along b and 1.16 along c. Tunnelling isn't calculated again for the mean values without four-phonon scattering and with one isotope of each element, but is held at 0.83 W/(m K).", "By the fitted force constants, the lowest optical mode at Γ is 59 cm⁻¹, moving the atoms mostly along a, with 45% of its kinetic energy on O (17% on O4 and 14% on O2), 25% on Fe, 19% on P and 10% on Na (10% on Na2); and the lowest mode of the waves that double the cell, at the zone-boundary point q = (1, 0, 0), is 28 cm⁻¹, with 57% of its kinetic energy on Na (46% on Na1 and 11% on Na2) and 32% on O (19% on O3). Under 40 cm⁻¹ the fit can be off by tens of cm⁻¹, and can hide a weak instability. A mode can be low because its atoms are heavy, so these shares needn't show which atom is held most loosely.", "At 600 K its phonons are strongly damped. Heat then also shifts their frequencies, which is left out, and can change the value by a third or more.", "A separate calculation of its harmonic spectrum, by frozen waves, found no imaginary mode at its own wavevectors."]}, "run_times": {"this_property": ["Drawing of randomly displaced supercells: 5 s on 4 vCPUs (Intel Xeon).", "r²SCAN+U single point, 40 runs (spin-polarised): from 25 s (168 atoms, 2 k-points) to 94 s (224 atoms, 4 k-points) on 16 vCPUs (AMD EPYC), summing to 38 min.", "PBEsol+U single point, 2 runs (56 atoms, spin-polarised): 13 s (16 k-points) and 21 s (60 k-points) on 16 vCPUs (AMD EPYC).", "PBEsol+U relaxation (56 atoms, 16 k-points, spin-polarised, 5 steps): 18 s on 16 vCPUs (AMD EPYC).", "PBEsol+U single point with band energies, 2 runs (56 atoms, 60 k-points, spin-polarised): 35 s (bands at 20 k-points) and 76 s (bands at 56 k-points) on 16 vCPUs (AMD EPYC).", "PBEsol+U DFPT permittivity and Born charges with their ground state (56 atoms, 24 k-points, further k-points of its own for the field's response, spin-polarised): 91 s on 16 vCPUs (AMD EPYC).", "phono3py and FourPhonon, phonon Boltzmann transport with three-phonon scattering and randomly sampled four-phonon processes, after a fit of force constants to given forces (28 atoms, 210 three-phonon q-points): 8.8 min on 16 vCPUs (AMD EPYC).", "Together these used 14 vCPU-hours."]}}